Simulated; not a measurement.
{"formula": "BaZrO3", "space_group": "Imma", "property": "spin–orbit splittings at the band edges", "method": {"name": "r²SCAN with spin–orbit coupling", "program": "dft", "known_error": "In our tests on 11 semiconductors with no atom heavier than tellurium, r²SCAN's split-off energies were typically 5% under the measured ones (in Carrier and Wei, arXiv:cond-mat/0403409), while its gaps are usually too narrow, and its spin splittings have had only one test against measurement (Sakano et al., arXiv:1205.3005)."}, "notes": ["The bands, and so the gap, were made self-consistent with spin–orbit coupling, with no atom moved.", "The crystal has an inversion, which with time reversal keeps every level twofold, so no band's spins are split.", "The remaining notes are on the crystal's structure and ground state.", "The gap in r²SCAN is typically 20 to 30% too narrow, by our tests."], "structure": {"cell": {"a": 5.946, "b": 8.408, "c": 5.947}, "sites": [["Ba", "4e", 0, 0.25, 0.5], ["Zr", "4a", 0, 0, 0], ["O", "4e", 0, 0.25, 0.0098], ["O", "8g", 0.25, 0.5049, 0.25]], "relaxed_in": "r²SCAN", "starting_structure": "a calculated one from the Open Quantum Materials Database"}, "values": {"r²SCAN_gap_without_the_coupling_eV": 3.74, "r²SCAN_gap_with_the_coupling_eV": 3.71, "valence_top_at": "Γ", "conduction_bottom_at": "Γ", "valence_spin_splitting_meV": 0, "valence_spin_splitting_coefficient_α_eV_Å": 0, "conduction_split_off_energy_eV": 0.083, "conduction_spin_splitting_meV": 0, "conduction_spin_splitting_coefficient_α_eV_Å": 0}, "measured": ["Measured on BaZrO3 (cubic perovskite, Pm-3m): band gap 5.3 eV.", "Measured on BaZrO3 (cubic perovskite, Pm-3m): band gap 4.8 eV (powder, UV-visible spectroscopy).", "Measured on BaZrO3 (cubic perovskite, Pm-3m): band gap 5.33 eV."], "ground_state": {"method": "r²SCAN", "program": "dft", "energy_above_hull_meV_per_atom": 0, "magnetic_order": "none"}, "notes_on_the_results": {"notes": ["Without the coupling, the conduction edge at Γ has three levels within 2.8 meV. With it, the second pair of levels there lies 1.8 meV higher than the first, and the third 84 meV higher. That fits one threefold level which the crystal field has split, with a split-off energy of 83 meV, though the levels' orbitals weren't examined.", "Without the coupling, the valence edge isn't a threefold level that lies clear of the other bands, so it gets no split-off energy.", "The remaining notes are on the crystal's structure and ground state.", "The crystal's relaxation began in space group Pnma with 20 atoms in the primitive cell, and ended within 0.03 Å of the higher symmetry of space group Imma."]}, "run_times": {"this_property": ["r²SCAN+SOC single point with band energies (10 atoms, 4×4×4 k-mesh, with a search for the band edges over many further k-points): 11 s on 16 vCPUs (AMD EPYC)."]}}